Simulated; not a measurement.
{"formula": "Mn3AlTe6", "space_group": "Pm", "property": "magnetic moments under pressure", "method": {"name": "r²SCAN+rVV10, from cells of slightly less and more volume with the shape and atoms relaxed, at 0 K", "program": "dft", "known_error": "In our tests of r²SCAN on three strongly magnetic metals, the net moment's fall with pressure was within 12% of the measured one in two of them, but three times too small in YFe₂, and in 29 crystals whose d ln m/d ln V was 1 or more, another meta-GGA found no magnetic order in half, and typically differed by a factor of two in the rest."}, "notes": ["The values leave out spin–orbit coupling.", "The remaining notes are on the crystal's structure and ground state.", "r²SCAN+rVV10 can give a metal moments that are too large, or that the real one lacks, and can choose the wrong order."], "structure": {"cell": {"a": 6.976, "b": 4.054, "c": 10.245, "beta": 102.99}, "sites": [["Mn", "1a", 0, 0, 0], ["Mn", "1a", 0.1139, 0, 0.3365], ["Mn", "1b", 0.5028, 0.5, 1.0087], ["Al", "1b", 0.036, 0.5, 0.5886], ["Te", "1a", 0.3818, 0, 0.1575], ["Te", "1a", 0.6173, 0, 0.8627], ["Te", "1a", 0.8152, 0, 0.4872], ["Te", "1b", 0.1207, 0.5, 0.8497], ["Te", "1b", 0.3375, 0.5, 0.4799], ["Te", "1b", 0.8895, 0.5, 0.1672]], "relaxed_in": "r²SCAN+rVV10", "starting_structure": "a calculated one from the Open Quantum Materials Database"}, "values": {"log_moment_slope_with_log_volume": 0.3, "hydrostatic_bulk_modulus_GPa": 29.3}, "ground_state": {"method": "r²SCAN+rVV10", "program": "dft", "energy_above_hull_meV_per_atom": 34, "magnetic_order": "ferromagnetic"}, "notes_on_the_results": {"notes": ["With 2% less and more volume (steps of 0.02 in ln V), and the shape and atoms relaxed, in the same magnetic order, the pressure changes by +0.62 and −0.55 GPa, which is a bulk modulus of 29.3 GPa. Each 1% of volume changes a by 0.35%, b by 0.22% and c by 0.33%, and the angles too.", "The integral of the spin density's size, which is 1.40 μB per atom, changes by −0.59% when squeezed and by +0.61% when stretched, so d ln m/d ln V is 0.30. The net moment doesn't change."]}, "run_times": {"this_property": ["r²SCAN+rVV10 relaxation in a fixed cell, 9 runs (10 atoms, 336 k-points, spin-polarised): from 69 s (3 steps) to 2.5 min (6 steps) on 16 vCPUs (AMD EPYC), summing to 15 min."]}}